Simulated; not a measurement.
{"formula": "Au2NbGa", "space_group": "P4/mmm", "property": "optical response and colour of a metal", "method": {"name": "r²SCAN", "program": "dft", "known_error": "In our tests on 21 metals, its reflectance near 633 nm missed the measured one by 4 percentage points in the median, but by 19 to 28 in copper, TiN and AuAl₂, and in an earlier test by 38 in VN."}, "notes": ["The spectrum is that of independent particles, without local fields or spin–orbit coupling. The free electrons' damping isn't calculated, but taken as 0.1 eV. The transitions between bands are smeared by 0.1 eV, and their lifetimes, which would smooth peaks and dips, are left out.", "A reflectance is a flat surface's at normal incidence, and the colour is that of its mirror reflection in daylight. They and ε are means over polarisations. The film is free-standing and has that mean ε, and the sunlight is AM1.5G. The sphere is far smaller than the wavelength, and a value for a range is a mean over photon energy.", "r²SCAN puts the filled d bands of Au too high, so any transitions from them begin too low, in a true metal by some tenths of an eV.", "The lowest plasmon is taken as the first energy at which ε₁ rises through zero with an ε₂ under 2, or under 5 if that zero is sharp. The strongest peak of energy loss can lie far higher. Over 8 eV ε₁ often grazes zero, so the plasmon can be many eV wide, and another zero could have counted. Its energy hasn't been tested against measurement."], "structure": {"cell": {"a": 2.98, "c": 7.699}, "sites": [["Au", "2g", 0, 0, 0.2566], ["Nb", "1c", 0.5, 0.5, 0], ["Ga", "1d", 0.5, 0.5, 0.5]], "relaxed_in": "r²SCAN", "starting_structure": "a calculated one from the Alexandria database"}, "values": {"unscreened_plasma_energy_of_free_electrons_eV": 6.38, "least_unscreened_plasma_energy_over_polarisations_eV": 5.1, "polarisation_of_plasmon_and_onset": "across c", "lowest_plasmon_eV": 12.86, "interband_onset_eV": null, "reflectance_percent": {"450 nm": 58, "550 nm": 59, "633 nm": 59, "650 nm": 59}, "permittivity_at_633_nm": {"ε1": -3.2, "ε2": 23}, "interband_ε2": {"0.5 eV": 71, "0.75 eV": 45, "1 eV": 31, "1.25 eV": 21, "1.5 eV": 20, "2 eV": 22, "3 eV": 13, "5 eV": 9.1}, "plasmonic_quality_−ε1/ε2_at_633_nm": 0.14, "colour_CIELAB": {"L*": 81, "a*": -1, "b*": 1, "C*": 1}, "sunlight_absorbed_by_an_opaque_piece_percent": 34, "daylight_through_a_10_nm_film_percent": 19, "width_of_hyperbolic_range_eV": 0.0, "absorption_of_a_small_sphere_in_water_um2_per_um3": {"400 to 700 nm": 15, "700 to 1350 nm": 4.9}, "mean_interband_ε2_from_800_to_2500_nm": 35}, "ground_state": {"method": "r²SCAN", "program": "dft", "energy_above_hull_meV_per_atom": 120, "magnetic_order": "none"}, "notes_on_the_results": {"notes": ["The free electrons' plasma energy is 6.38 eV (6.9 across c and 5.1 along c). The plasmon is given for light polarised across c, where the crystal conducts best. With the transitions between bands, the lowest plasmon lies at 12.86 eV, where that polarisation's ε₁ rises through zero and ε₂, with the free electrons' part, is 1.4.", "Up to 8 eV, the mean ε₂ of the transitions between bands has a local peak of 7.4 at 6.8 eV. For light polarised across c, the ε₂ of the transitions between bands is already over 1 at 0.3 eV, the lowest energy that is looked at, so no onset is given. A clear window, in which it stays under 1 just above the plasmon, is looked for only where the plasmon lies under 5 eV.", "At 633 nm, by axis, ε is −4.8 + 20i across c and 0.23 + 29i along c.", "The absorption of a small sphere of it in water has no strong, clear peak between 0.5 and 5 eV, but rises to 59 μm² per μm³ by 5 eV. The sphere's plasmon needs ε₁ near −3.5 and a small ε₂.", "From 1.46 eV to 1.96 eV, ε₁ is negative for one polarisation and positive for another, and that is the widest of several such stretches. But to count as hyperbolic it has to be larger in size than ε₂ in both, and no such range is 0.05 eV wide. Within that stretch it comes nearest at 1.72 eV, where ε is −8.4 + 21i across c and 4.1 + 25i along c."]}, "run_times": {"this_property": ["r²SCAN single point with independent-particle optics (4 atoms, 800 k-points, 400-point k-mesh for the optics, 59 bands, k·p interpolation between the k-points): 27 s on 4 vCPUs (AMD EPYC)."]}}